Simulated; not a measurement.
{"property": "capture of carriers at a defect's level", "host": "monoclinic ZrO₂", "formula": "ZrO2", "space_group": "P2_1/c", "defect": "Os on a site of Zr", "symbol": "Os_Zr", "level": "(-3/-4)", "method": "Every value is calculated by DFT, and not measured, in our plane-wave PAW DFT code. Each is under its method's name: the screened hybrid HSE06; DD-r²SCAN, which is r²SCAN with a share of 1/ε∞ = 0.206 of unscreened exact exchange; the middle-range hybrid HISS; or plain r²SCAN, whose gap is too narrow. The cell has 144 sites, on r²SCAN's lattice, with one mean-value k-point and smooth cutoffs centred on 510 eV (HSE06 and HISS) and 540 eV (DD-r²SCAN and r²SCAN). Each charge's start came from a search of many sites, shapes and spins in r²SCAN and HSE06. HSE06 relaxed those starts. To find two states that a downhill path joins, one charge's structure is then given the other charge and relaxed. Each method relaxed both states at those spins, and followed each along the line through the minima, with closed shells kept unpolarised. Lower electronic states were searched for at both minima's structures, and not at the other points. The points take a looser SCF tolerance than the default, which moved a test's energy by under 0.2 meV. Where the carrier leaves its orbital on the defect, the difference of the two curves is extended as a straight line. Levels have Kumagai and Oba's correction (Phys. Rev. B 89, 195205), and count from that method's own band edges. The ions beyond the cell are added, as a second vibration that a point charge displaces, to the relaxation energies, Huang–Rhys factors, light, barriers and cross-sections. Cross-sections follow Alkauskas, Yan and Van de Walle (Phys. Rev. B 90, 075202), on each method's anharmonic curves. All take HSE06's electron–phonon coupling with the bands within 26 meV of the edge, uncorrected for the cell's charge, and a point charge's Sommerfeld factor at HSE06's harmonic mean mass. That analysis is by our own code. There is no spin–orbit coupling, dispersion term, vibrational entropy or narrowing of the gap by vibrations.", "lab_check": {"result": "This kind missed most of the marks that were set before it was compared with measurements. Only its levels passed. The figures are HSE06's, mostly for Si, Ge and GaN, and no gate oxide or silicon nitride was checked.", "levels": "Passed in HSE06 and DD-r²SCAN, and missed in the other two. 55 of 57 were found, and missed by 0.13 eV on average (10% of the gap), and by up to 0.67. DD-r²SCAN's missed by 0.13, HISS's by 0.18 and r²SCAN's by 0.28. Differences within a host missed by 0.14 eV, which is 90% of their mean size, though those over 0.2 eV had the right sign in 93% of pairs. The only three in oxides (Ga₂O₃ and ZnO) were all about 0.4 eV too shallow (34 to 71% of their depth). HSE06's gaps of GaN and AlN are 8% too narrow, and the other hybrids' 5 to 16% too wide. Oxides' gaps may be further off.", "relaxation_energies": "Missed. 20 were too large by 0.17 eV on average (53% of the measured mean), as an offset and not a factor, and the other hybrids' were larger still. In GaN about 0.07 eV of that comes from how the measured ones are defined. Changes within a host were good to 28%, and those over 0.1 eV had the right sign in 96% of pairs. Ten phonon energies were 37% too low, largely as they leave out the ions beyond the cell.", "light": "Missed. All 16 energies were too low, by 0.45 eV on average (17%; DD-r²SCAN's missed by 12% and HISS's by 11%) and by up to 1.3 in ZnO, though changes over 0.2 eV within a host all had the right sign. Ten widths in GaN were within 11% on average, but their order was unreliable.", "cross_sections": "Missed badly. 30 of 44 got a value. The 16 that release under three times their relaxation energy were off by a median factor of 10, and by up to 10⁵. The other 14 were off by a median factor of about 6,000, and by up to 10¹⁰ or more, nearly all too low, as were all 7 at attractive centres.", "barriers": "Missed. The cross-sections' own had a value for only 11, which missed by 0.02 eV on average, or as much as their size. Of the 16 classical barriers on the curves, 8 were under 0.1 eV, and the rest were 0.12 to 2.3 eV. So a high barrier or a small cross-section here doesn't show that the real capture is slow."}, "known_error": "A random sample, of 69 levels of 25 defects, was repeated in HSE06 in a cell about twice as large, at one k-point. In gaps over 2 eV the levels moved by 0.3% of the gap on average, the relaxation energies by 1.5% of their mean and the barriers by 5% of theirs. In narrower gaps those were 1.3%, 7% and 27%, the last mostly in a few cases. Cross-sections typically moved under twofold, but at worst by over 10⁵ (in Ge). By the later, fuller set of those repeats, about one in nine distances between the minima, and one in seven Huang–Rhys factors, moved by 10% or more. Searching 26 crossings in all coordinates changed their barriers by about 20% of their mean, and lowered 5 by over 0.1 eV. In a small cell, VASP's HSE06 repeated 172 sums of the two relaxation energies to 0.3% of their mean in the wider gaps, and to 0.5% in the narrower. In one more it ended in another electronic state, and was 55% higher. A barrier that rests on an extended curve is rough. Searching 47 defects again, with three times the random moves, found a state that was over 0.1 eV lower at 5 of their 154 stable charges (3%), all in oxides.", "definitions": "Q is the mass-weighted distance along the straight line from the higher charge's minimum (x = 0) to the lower's (x = 1). A charge's relaxation energy is its energy at the other's structure above its own minimum. Its phonon energy is from the cell's curvature along Q about that minimum, and its Huang–Rhys factor counts the phonons in its relaxation. A barrier on the curves is the least classical energy at which the two states meet, with the carrier at its band's edge. Tunnelling or a crossing off the line can make a real activation energy far lower, and a repulsive centre's field adds to it. Marcus's is (released − λ)²/4λ, for the mean relaxation energy λ, where the two are within twofold. A capture is inverted if it releases more than the final charge's relaxation energy. Light's energies are vertical ones, between the level and that band's edge. They're given where they lie in the gap and both charges keep the carrier on the defect, and don't show that it glows. A width is at half height, for a Gaussian. It takes one vibration along the line for all those in the cell, and so is narrower than they would give wherever soft and stiff ones both take part. A cross-section is for direct capture by many phonons alone, into one final structure, and is the coefficient over √(3kT/m), with the density-of-states mass. It leaves out capture through excited or hydrogen-like states, other vibrations, Auger capture and light, so a real one can be far larger. The carrier is taken to be in its band, though many oxides trap holes by themselves. A host's atom between the sites, with an empty site beside it, has sometimes just swung aside by about 1 Å, with its bonds whole. A small v is a vacancy.", "notes_with_values_in_HSE06_unless_they_name_another_method": ["In this host HSE06 traps a hole with no defect, about 0.18 eV from its band's edge. So a defect binds one only by as much as its level is deeper than that.", "Some of these results are doubtful; see the notes after them."], "band_gap_eV": {"HSE06": 5.29, "DD-r²SCAN": 6.01, "HISS": 6.14, "r²SCAN": 4.15}, "level_above_valence_band_eV": {"HSE06": 5.15, "DD-r²SCAN": 5.66, "HISS": 6.03, "r²SCAN": 4.29}, "distance_between_the_minima_u½Å": {"HSE06": 1.76, "DD-r²SCAN": 1.7, "HISS": 1.71, "r²SCAN": 2.58}, "longest_move_of_an_atom_Å": {"HSE06": 0.11, "DD-r²SCAN": 0.1, "HISS": 0.1, "r²SCAN": 0.17}, "part_of_each_relaxation_energy_from_ions_beyond_the_cell_eV": 0.27, "states": [{"charge": -3, "net_spin_μB": 1, "structure_in_HSE06": "One Os lies 0.95 Å from a 7-fold site of Zr, with 4 O at 1.97 to 2.09 Å and 1 Zr at 2.64 Å.", "relaxation_energy_eV": {"HSE06": 0.8, "DD-r²SCAN": 0.82, "HISS": 0.86, "r²SCAN": 0.78}, "phonon_energy_meV": {"HSE06": 37, "DD-r²SCAN": 39, "HISS": 40, "r²SCAN": 25}, "Huang_Rhys_factor": {"HSE06": 17.0, "DD-r²SCAN": 17.0, "HISS": 18.0, "r²SCAN": 23.0}}, {"charge": -4, "net_spin_μB": 0, "structure_in_HSE06": "One Os lies between the sites, with 4 O at 2.02 to 2.12 Å and 2 Zr at 2.56 to 2.80 Å. A 7-fold site of Zr is empty, 1.01 Å from the Os.", "relaxation_energy_eV": {"HSE06": 0.72, "DD-r²SCAN": 0.75, "HISS": 0.79, "r²SCAN": 0.62}, "phonon_energy_meV": {"HSE06": 36, "DD-r²SCAN": 38, "HISS": 40, "r²SCAN": 23}, "Huang_Rhys_factor": {"HSE06": 16.0, "DD-r²SCAN": 16.0, "HISS": 16.0, "r²SCAN": 19.0}}], "electron_capture": {"reaction": "Os_Zr(-3) + e⁻ → Os_Zr(-4)", "centre": "repulsive", "energy_released_eV": {"HSE06": 0.14, "DD-r²SCAN": 0.35, "HISS": 0.11, "r²SCAN": -0.14}, "barrier_on_the_curves_eV": {"DD-r²SCAN": 0.06}, "Marcus's_barrier_eV": {"HSE06": 0.13, "DD-r²SCAN": 0.06, "HISS": 0.16, "r²SCAN": 0.25}, "absorbed_light_that_frees_the_carrier_eV": {"HSE06": 0.93, "DD-r²SCAN": 1.17, "HISS": 0.96, "r²SCAN": 0.64}, "doubts_on_the_cross_section": "A point charge overstates the repulsion of so heavy or weakly screened a carrier.", "direct_multiphonon_cross_section_at_300_K_cm²": {"HSE06": 3.3e-22, "DD-r²SCAN": 5.2e-21, "HISS": 9.7e-23, "r²SCAN": 2e-24}, "its_range_among_the_hybrids_in_decades": 1.7, "in_HSE06": {"coupling_eV_per_u½Å": 0.018, "coupling_taken_at": "Os_Zr(-4)", "Sommerfeld_factor_at_300_K": 9.5e-06, "coefficient_at_300_K_cm³_per_s": 2.2e-15, "cross_section_cm²": {"150 K": 2e-24, "450 K": 4.2e-21}, "its_activation_energy_near_300_K_eV": 0.18}}, "hole_capture": {"reaction": "Os_Zr(-4) + h⁺ → Os_Zr(-3)", "centre": "attractive", "energy_released_eV": {"HSE06": 5.15, "DD-r²SCAN": 5.66, "HISS": 6.03, "r²SCAN": 4.29}, "barrier_rests_on_an_extended_curve_in": "HSE06, DD-r²SCAN, HISS and r²SCAN", "barrier_on_the_curves_eV": {"HSE06": "over 2.5", "DD-r²SCAN": "over 2.5", "HISS": "over 2.5", "r²SCAN": "over 2.5"}, "Marcus's_barrier_eV": {"HSE06": "over 2.5", "DD-r²SCAN": "over 2.5", "HISS": "over 2.5", "r²SCAN": "over 2.5"}, "emitted_light_eV": {"HSE06": 4.36, "DD-r²SCAN": 4.84, "HISS": 5.17, "r²SCAN": 3.51}, "its_width_at_0_K_eV": {"HSE06": 0.5, "DD-r²SCAN": 0.51, "HISS": 0.52, "r²SCAN": 0.46}, "doubts_on_the_cross_section": "In HSE06 the capture releases over three times its relaxation energy, where one vibration gives far too little, and other routes usually take over. An attractive centre often captures much faster through its hydrogen-like states.", "direct_multiphonon_cross_section_at_300_K_cm²": {"HSE06": "under 1e-24", "DD-r²SCAN": "under 1e-24", "HISS": "under 1e-24", "r²SCAN": "under 1e-24"}, "in_HSE06": {"coupling_eV_per_u½Å": 0.0076, "coupling_taken_at": "Os_Zr(-4)", "Sommerfeld_factor_at_300_K": 52.0}}, "agreement_between_methods": {"the_level_lies": {"in the gap's upper half": "HSE06, DD-r²SCAN and HISS", "outside the gap": "r²SCAN"}, "the_lower_barrier_on_the_curves_is": {"the electron's": "HSE06, DD-r²SCAN, HISS and r²SCAN"}, "the_electron's_capture_is": {"not inverted": "HSE06, DD-r²SCAN, HISS and r²SCAN"}, "the_hole's_capture_is": {"inverted": "HSE06, DD-r²SCAN, HISS and r²SCAN"}, "range_of_λ_among_the_hybrids_as_percent_of_its_mean": 8}, "atoms_in_HSE06": {"orbital_that_takes_the_carrier": "By Löwdin's projections at x = 0.5 and one k-point, which can make like atoms differ, it has 79% on Os1 (mostly d), and 1% on the half of the atoms that is furthest from the defect.", "bonds_and_near_distances_that_change_most_Å_from_-3_to_-4": ["Zr2–Os1 2.901 → 2.801", "O2–Zr3 2.177 → 2.097", "Zr1–O8 2.299 → 2.378", "Zr1–Os1 2.637 → 2.562", "O1–Os1 1.966 → 2.023", "O7–Zr3 2.182 → 2.236"], "columns": "atom | place at x = 0, in Å from the defect's middle | move to x = 1, in Å | moments at x = 0 and 1, in μB | Bader charges likewise", "nearest_atoms": ["Os1 | 0.00 0.00 0.00 | 0.01 0.03 0.07 | 0.90 0.00 | 0.85 0.49", "O1 | -0.96 -1.68 -0.34 | -0.01 -0.01 -0.04 | 0.06 0.00 | -1.26 -1.26", "O2 | 0.95 1.69 0.53 | 0.04 0.08 0.03 | 0.05 0.00 | -1.33 -1.33", "O3 | 1.57 -1.13 0.74 | 0.02 -0.04 0.02 | 0.01 0.00 | -1.31 -1.31", "O4 | -1.53 0.99 -1.01 | 0.00 0.02 0.01 | 0.01 0.00 | -1.29 -1.30", "Zr1 | -0.25 -2.07 1.61 | -0.01 0.06 -0.03 | -0.03 0.00 | 2.54 2.47", "Zr2 | 1.96 0.44 2.09 | -0.03 -0.01 -0.03 | -0.03 0.00 | 2.62 2.55", "O5 | -1.56 -0.81 2.62 | -0.03 -0.03 0.06 | 0.00 0.00 | -1.34 -1.34", "O6 | -1.98 2.04 1.51 | -0.08 0.06 0.04 | 0.00 0.00 | -1.35 -1.36", "Zr3 | -0.20 3.09 1.74 | -0.02 -0.06 -0.01 | 0.01 0.00 | 2.72 2.70", "O7 | 1.36 4.24 0.74 | 0.00 0.03 -0.01 | 0.00 0.00 | -1.39 -1.39", "O8 | 0.50 -3.63 3.12 | 0.01 -0.01 0.01 | 0.00 0.00 | -1.40 -1.40"]}, "curves_in_HSE06": {"columns": "x | Q in u½Å | the cell's energy in eV above its own minimum, of Os_Zr(-3) | of Os_Zr(-4). Brackets mark a point that the curve leaves out, as one charge's electrons are changing their state there or before it, and a dash one that wasn't obtained.", "points": ["-2.33 | -4.09 | 2.274 | –", "-1.68 | -2.96 | 1.388 | (2.637)", "-1.09 | -1.91 | 0.593 | (1.770)", "-0.52 | -0.91 | 0.137 | 0.999", "0.00 | 0.00 | 0.000 | 0.451", "0.25 | 0.44 | 0.033 | 0.258", "0.50 | 0.88 | 0.131 | 0.116", "0.75 | 1.32 | 0.295 | 0.029", "1.00 | 1.76 | 0.527 | 0.000", "1.55 | 2.72 | 1.270 | 0.147", "2.10 | 3.69 | (2.342) | 0.609", "2.66 | 4.66 | – | 1.407", "3.23 | 5.68 | – | 2.605"]}, "host_crystal": {"primitive_cell_Å": ["5.1534 0.0000 -0.0098", "0.0000 5.2249 0.0000", "-0.8617 0.0000 5.2606"], "supercell_matrix": [[-1, -2, -1], [1, -2, 1], [-2, 1, 1]], "nearest_image_Å": 12.5, "means_over_directions_in_r²SCAN": {"optical_permittivity": 4.86, "static_permittivity": 20.1, "mean_longitudinal_optical_phonon_meV": 87}, "masses_of_one_band_and_valley_in_HSE06": {"electron": {"density_of_states": 3.1, "harmonic_mean": 1.4}, "hole": {"density_of_states": 3.3, "harmonic_mean": 2.6}}}, "notes_on_the_results": {"notes_with_values_in_HSE06_unless_they_name_another_method": ["Os_Zr(-3) is never the lowest charge (a negative U), by at least 0.17 eV: -2 and -4 are equal at 4.59 eV from the valence band's edge.", "This Os_Zr(-4) lies 0.74 eV above the lowest that was found at that charge, and so is metastable. The level between the two charges' lowest states is at 4.41 eV from the valence band's edge.", "In Os_Zr(-4), Os has left its site.", "In r²SCAN the level lies outside the gap, so one of the two charges would give up its carrier to a band."]}, "run_times": ["HSE06 relaxation and search for lower electronic states in our DFT code, 4 runs (144 atoms): 26 to 37 s each on one H100.", "HSE06 in our DFT code: both charges' relaxations, the points of both curves, and the searches for lower electronic states (144 atoms): 245 s on one H100.", "HSE06 relaxation of the perfect supercell, and band edges in the primitive cell, in our DFT code (144 atoms): 16 s on one H200.", "HSE06 electron–phonon couplings with the band edges in our DFT code (144 atoms): 58 s on one H100.", "DD-r²SCAN in our DFT code: both charges' relaxations, the points of both curves, and the searches for lower electronic states (144 atoms): 333 s on one H100.", "DD-r²SCAN relaxation of the perfect supercell, and band edges in the primitive cell, in our DFT code (144 atoms): 24 s on one H200.", "HISS in our DFT code: both charges' relaxations, the points of both curves, and the searches for lower electronic states (144 atoms): 331 s on one H100.", "HISS relaxation of the perfect supercell, and band edges in the primitive cell, in our DFT code (144 atoms): 33 s on one H200.", "r²SCAN in our DFT code: both charges' relaxations, the points of both curves, and the searches for lower electronic states (144 atoms): 1,035 s on 32 vCPUs (Intel Xeon).", "r²SCAN relaxation of the perfect supercell, and band edges in the primitive cell, in our DFT code (144 atoms): 12 s on 32 vCPUs (AMD EPYC)."]}